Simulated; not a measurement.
{"formula": "Tl3ICl2", "space_group": "Immm", "property": "orbital make-up of the electronic states", "method": {"name": "r²SCAN+rVV10, with Löwdin's projections of the states", "program": "our DFT code", "known_error": "In our tests on 61 crystals, our DFT code and VASP agreed within 0.05 eV on a centre and 1 point on a share nine times in ten, but another choice of orbitals often changes a share by 10 to 60% of itself, and typically moves a centre by 0.1 eV, or by 0.3 for an early metal's d and 0.7 for a metal's p."}, "notes": ["Our DFT code projects the states on free atoms' orbitals, made orthogonal by Löwdin's method, and our own script averages over energy, so counts and shares are approximate.", "A shell's centre is the mean energy of the middle 80% of its filled states, over all its element's atoms, and its marks are the means around their 10% and 90% points. Its count includes its share of the bonds, so a formally empty shell has one too.", "Energies are from the valence-band top, and states are counted down to −17 eV. A shell may have gaps between its marks, so its centre is a mean and needn't be a level. Weight in a distant band can pull a mark far out, and the centre too.", "The shares of the highest filled and the lowest empty state are means over any states that are degenerate with them. Those within 0.3 eV can differ, since a flatter band nearby can outweigh that state.", "The rest of the states lies in shells that aren't named, such as most elements' outer s, or in no orbital, as between the atoms.", "These states are calculated without spin–orbit coupling, which would split I 5p and Tl 6p.", "The remaining notes are on the crystal's structure and ground state.", "Without spin–orbit coupling, the gap in r²SCAN+rVV10 of a halide of Tl or Pb is typically about 10% too narrow.", "With spin–orbit coupling a gap in r²SCAN+rVV10 is usually too narrow, so it needn't be nearer the real one than the gap without."], "values": {"filled_shells": {"Tl 6s": {"electrons_per_atom": 1.9, "centre_eV": -4.13, "lower_mark_eV": -5.4, "upper_mark_eV": -0.9}, "Tl 6p": {"electrons_per_atom": 0.8, "centre_eV": null, "lower_mark_eV": null, "upper_mark_eV": -1.5}, "I 5p": {"electrons_per_atom": 5.2, "centre_eV": -1.83, "lower_mark_eV": -4.1, "upper_mark_eV": -0.7}, "Cl 3p": {"electrons_per_atom": 5.4, "centre_eV": -2.56, "lower_mark_eV": -4.2, "upper_mark_eV": -1.4}}, "shares_within_0.3_eV_of_the_valence_band_top_percent": {"I 5p": 50, "Tl 6s": 32, "Cl 3p": 14, "Tl 6p": 3, "the rest": 1}, "shares_within_0.3_eV_of_the_conduction_band_bottom_percent": {"Tl 6p": 82, "Tl 6s": 2, "Cl 3p": 1, "I 5p": 1, "the rest": 14}, "shares_of_the_highest_filled_state_percent": {"I 5p": 48, "Tl 6s": 34, "Cl 3p": 18, "the rest": 1}, "shares_of_the_lowest_empty_state_percent": {"Tl 6p": 84, "the rest": 16}}, "structure": {"cell": {"a": 4.66, "b": 6.638, "c": 13.762}, "sites": [["Tl", "2a", 0, 0, 0], ["Tl", "4i", 0, 0, 0.3137], ["I", "2d", 0.5, 0, 0.5], ["Cl", "4j", 0.5, 0, 0.1609]], "relaxed_in": "r²SCAN+rVV10", "starting_structure": "a calculated one from the Alexandria database"}, "ground_state": {"method": "r²SCAN+rVV10", "program": "our DFT code", "energy_above_hull_meV_per_atom": 52, "magnetic_order": "none"}, "notes_on_the_results": {"notes": ["Part of Tl 6p lies far down, among the s bands, which pull its lower mark down to −14.0 eV, and can pull its centre too, which comes out at −4.39 eV, so neither is given as a value."]}, "run_times": {"this_property": ["Our DFT code, r²SCAN+rVV10 single point with density of states (6 atoms, 6×6×6 k-mesh, 13×13×13 k-mesh for the density of states): 24 s on 16 vCPUs (Intel Xeon)."]}}